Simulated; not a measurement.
{"formula": "Ba7Ge6", "space_group": "Pnma", "property": "surface energy and work function", "of": {"face": "(1 2 1)", "termination": "half a plane of Ba4Ge4, with Ba3Ge at 0.22 Å beneath it as cut"}, "method": {"name": "r²SCAN on a slab", "program": "dft", "known_error": "In our r²SCAN tests, work functions were 0.2 eV too low on average and up to 0.7 (37 faces of 16 crystals), and five elements' mean surface energies within 21% of measurement; compounds' are untested."}, "notes": ["The surface stress is rough: in our test on one face of a metal, it went from 0.8 to 1.9 N/m with the mesh and the thickness.", "The cut leaves half of one plane on each side, and a face that ends in a whole plane can have very different values.", "The slab is bare and stoichiometric. A learned potential (PET-OMat) chose its cut and starting positions, from which r²SCAN relaxed it, with its middle held. A reconstruction may have been missed, and no other thickness was tried."], "caution": "Some of these results are doubtful; see the notes after them.", "values": {"surface_energy_J_per_m2": 0.62, "work_function_eV": 2.14, "tensile_surface_stress_averaged_over_directions_N_per_m": 0.4, "outer_atoms_move_out_from_slab_middle_A": {"Ba": {"least": -0.54, "greatest": 0.09}, "Ge": {"least": -1.97, "greatest": -0.46}}}, "structure": {"cell": {"a": 8.187, "b": 24.761, "c": 9.043}, "sites": [["Ba", "4c", 0.215, 0.25, 0.0329], ["Ba", "8d", 0.0412, 0.1619, 0.6822], ["Ba", "8d", 0.1142, 0.6411, 0.8134], ["Ba", "8d", 0.1569, 0.5186, 0.1775], ["Ge", "4c", 0.1175, 0.25, 0.388], ["Ge", "4c", 0.3353, 0.25, 0.5828], ["Ge", "8d", 0.0064, 0.55, 0.5339], ["Ge", "8d", 0.216, 0.0951, 0.9759]], "relaxed_in": "r²SCAN", "starting_structure": "a calculated one from the Materials Project", "slab": {"atoms": 104, "thickness_A": 10.9, "surface_cell": {"a": 12.2, "b": 27.6, "gamma": 92.5}}}, "ground_state": {"method": "r²SCAN", "program": "dft", "energy_above_hull_meV_per_atom": 10, "magnetic_order": "none"}, "notes_on_the_results": {"notes": ["Relaxing forms new Ge–Ge bonds of 2.58 Å in place of severed ones.", "It moves Ge atoms by up to 2.5 Å, so the values are of a face that has rearranged, and may no longer end as it was cut.", "The cut breaks 15.5 Ba–Ge (3.37 to 3.87 Å), 11.9 Ba–Ba (3.96 to 4.49 Å) and 1.2 Ge–Ge (2.51 to 2.59 Å) bonds per nm², besides 1.2 Ba–Ge (4.16 to 4.19 Å) contacts, for the two new faces together.", "Another cut of this face gives 0.57 J/m²."]}, "run_times": {"this_property": ["The learned potential PET-OMat, first guess at the structure, which DFT may not use (52 atoms): 11 s on 4 vCPUs (Intel Xeon).", "The learned potential PET-OMat, screening and relaxations of candidate slabs, 3 runs (at most 112 atoms): from 67 s (1 face) to 10 min (12 faces) on 16 vCPUs, summing to 13 min.", "r²SCAN relaxation in a fixed cell, 6 runs (cell with vacuum): from 2.9 min (52 atoms, 20 k-points, 7 steps) to 21 min (104 atoms, 10 k-points, 17 steps) on 16 vCPUs (AMD EPYC), summing to 45 min.", "r²SCAN single point, 10 runs: from 82 s (52 atoms, 126 k-points) to 5.9 min (104 atoms, 21 k-points, cell with vacuum) on 16 vCPUs (AMD EPYC), summing to 33 min.", "Together these used 24 vCPU-hours.", "These runs were for 6 cuts of its faces together."]}}